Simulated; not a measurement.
{"material": "A free film of rutile (P4₂/mnm) SnO2 with (101) faces, 4 layers of cations thick, at its crystal's own lattice, bare", "series": ["A free film of rutile (P4₂/mnm) SnO2 with (101) faces, at its crystal's own lattice, bare. What changes is the thickness.", "A free film of a compound in the phase rutile (P4₂/mnm) with (101) faces, 4 layers of cations thick, at its crystal's own lattice, bare. What changes is the compound."], "method": "Plane-wave PAW DFT in VASP 6.6.1, with static nuclei and a 600 eV cutoff, on a neutral periodic film of Sn8O16 with 14 Å of vacuum and a dipole correction. It was cut from the crystal's r²SCAN+rVV10 structure (indexed on a cell of 4.748, 4.748 and 3.201 Å at 90.0°, 90.0° and 90.0°), with a face of 4.748 × 5.726 Å at 90.0°. Energies are on a 2×3 k-mesh that is shifted off Γ. Levels are on a 4×4 one with Γ, which can miss a band's edge, and so are HSE06's energies, as differences from r²SCAN+rVV10's. One-shot HSE06 is HSE06's energy and levels on r²SCAN+rVV10's orbitals, without self-consistency. There is no vibrational energy, substrate or electrode. The learned potential PET-MAD, with an electrostatic term of ours, relaxed 178 arrangements of a face on 1 cut between the layers of cations, with the inside held, and then 15 whole films. It also relaxed 4 starts made from the forms that like films take at another thickness or strain, in a smaller cell or in a like compound. With steps from PET-MAD, r²SCAN+rVV10 relaxed 1 structure. No larger cell was searched, and no other phase unless this film or a like one fell into it. Every atom was free, with no symmetry. The other functionals' values are single points on that structure and on its crystal's. By our own marks, a film keeps its phase if at most a twentieth of its middle layers' bonds break, as few are new, and as vectors they lie within 0.35 Å of the crystal's on average. A bond that moves by over 1.2 Å counts as broken.", "known_errors": ["r²SCAN+rVV10's bare surface energies, as means over Wulff shapes, against 17 measured on oxides, nearly all by calorimetry on powders: 28% off on average (our mark is 25%), and 7 are too large in size; the changes between them are 79% off (mark 50%), and 37 of 49 go the right way. This missed our marks. The measurements disagree too: monoclinic ZrO2 has 3.45 J/m² by its heat of solution (Radha et al., 2009), and 1.93 by that of adsorbing water (Drazin and Castro, 2015).", "r²SCAN+rVV10's shifts of the outer atoms, against 18 from diffraction on TiO2, Al2O3, MgO and ZnO: 64% off on average (our mark is 40%), and 12 are too large in size; 16 of 18 have the right sign. This missed our marks.", "The crystals' ionisation energies in HSE06, one-shot or self-consistent, against 9 from photoemission on oxides and GaN: 7% off on average (our mark is 10%), and 3 are too large in size; the changes between them are 71% off (mark 50%), and 24 of 27 go the right way. This missed our marks.", "A search with twice the effort, from another seed, found a lower form, by over 0.02 J/m², in 0 of 40 bare films that keep their phase. The largest gain was 0.00 J/m², or 0% of their mean surface energy.", "The records give the forms so found, but a film with no such start may have missed as much.", "In PBEsol, Quantum ESPRESSO's energies for each area differ from VASP's by 1.1% on average, in 82 of our bare films.", "On average over the 16 of our bare SnO2 films that had both, one-shot HSE06 differs from self-consistent HSE06 by 1.1% in the energy for each area, +0.05 eV (+0.6%) in the ionisation energy and +0.01 eV (+0.5%) in the gap."], "thickness_at_the_crystal's_density_nm": 1.06, "r²SCAN+rVV10_phase": "Of the 36 bonds that its middle has as cut, it has broken 0, and it has made 0 new. As vectors they lie 0.13 Å from the crystal's. The coordination there is 6.0. So it keeps its phase.", "energies": {"about": "The film's energy over that of its crystal, for the area of its two faces, so it's their mean.", "surface_energy_J_per_m2": {"r²SCAN+rVV10": 1.924, "r²SCAN": 1.717, "PBEsol": 1.55, "LDA": 1.793, "one-shot HSE06": 1.634, "spread_as_percent_of_the_main_value": 19}, "the_compound's_usual_phase": "rutile (P4₂/mnm)", "the_film's_energy_over_that_phase's_crystal_meV_per_cation": {"r²SCAN+rVV10": 816.0, "r²SCAN": 728.5, "PBEsol": 657.7, "LDA": 760.8, "one-shot HSE06": 693.2}}, "r²SCAN+rVV10_stress": {"about": "The film's stress beyond its crystal's, as the mean of its two faces. It's positive where a face would shrink, and x is along the cell's first axis.", "surface_stress_N_per_m": {"xx": 2.84, "yy": 3.1, "xy": 0.01}}, "levels_eV": {"the_top's_vacuum_over_the_bottom's": {"r²SCAN+rVV10": 0.0, "r²SCAN": 0.0, "PBEsol": 0.0, "LDA": 0.0}, "about_the_edges": "Against the vacuum beside each face. The film's own edges are its last filled and first empty levels, wherever in the film they lie. The crystal's edges are those of the bulk, placed by the mean potential at the middle layers' cations, so they leave out surface states and confinement.", "the_film's_own_edges": {"r²SCAN+rVV10": {"top": {"ionisation_energy": 7.54, "electron_affinity": 6.24}, "bottom": {"ionisation_energy": 7.54, "electron_affinity": 6.24}, "gap": 1.3}, "one-shot HSE06": {"top": {"ionisation_energy": 8.39, "electron_affinity": 6.07}, "bottom": {"ionisation_energy": 8.39, "electron_affinity": 6.07}, "gap": 2.32}}, "the_crystal's_edges": {"r²SCAN+rVV10": {"top": {"ionisation_energy": 7.89, "electron_affinity": 6.11}, "bottom": {"ionisation_energy": 7.89, "electron_affinity": 6.11}, "gap": 1.78}, "one-shot HSE06": {"top": {"ionisation_energy": 8.76, "electron_affinity": 5.89}, "bottom": {"ionisation_energy": 8.76, "electron_affinity": 5.89}, "gap": 2.87}}}, "r²SCAN+rVV10_structure": {"about": "Coordinations are Hoppe's effective ones, with their weighted bond lengths. An anion's charge is Bader's, with its hydrogens'. A face's anions are those down to 1.2 Å under its outer layer of cations.", "space_group_within_0.05_A": "P2_1/c", "its_cut_leaves_two_like_faces": true, "the_crystal": {"coordination": 6.0, "bond_A": 2.061, "bader_charge_e": 2.6, "anions": ["4 O on 3 cations at 2.06 Å, -1.30 e"]}, "layers_of_cations_from_the_top": {"coordination": [4.8, 6.0, 6.0, 4.8], "bond_A": [2.041, 2.063, 2.063, 2.041], "bader_charge_e": [2.47, 2.59, 2.59, 2.47]}, "spacings_between_them_A": [2.602, 2.68, 2.601], "their_changes_from_the_crystal's_percent": [-2.0, 1.0, -2.0], "each_face's_anions_and_any_foreign_ones_inside": {"top": ["2 O on 2 cations at 1.99 Å, -1.20 e", "2 O on 3 cations at 2.12 Å, -1.26 e"], "bottom": ["2 O on 2 cations at 1.99 Å, -1.20 e", "2 O on 3 cations at 2.12 Å, -1.26 e"]}, "cell_A": [[4.748, 0.0, 0.0], [0.0, 5.726, 0.0], [0.0, 0.0, 23.6]], "fractional_positions": {"O": "0.1845 0.7969 0.7039; 0.3161 0.2969 0.7039; 0.6901 0.7120 0.6380; 0.8105 0.2120 0.6380; 0.1898 0.4804 0.5870; 0.3107 0.9804 0.5870; 0.6851 0.3905 0.5224; 0.8154 0.8905 0.5224; 0.1851 0.1706 0.4776; 0.3154 0.6706 0.4776; 0.6898 0.0807 0.4130; 0.8107 0.5807 0.4130; 0.3105 0.3491 0.3620; 0.1899 0.8492 0.3620; 0.6842 0.7640 0.2962; 0.8161 0.2640 0.2961", "Sn": "0.0389 0.5125 0.6670; 0.4617 0.0125 0.6670; 0.9896 0.1852 0.5568; 0.5108 0.6852 0.5568; 0.4897 0.3759 0.4432; 0.0108 0.8759 0.4432; 0.5388 0.0486 0.3330; 0.9617 0.5486 0.3330"}}, "run_times": ["a crystal's r²SCAN+rVV10 relaxation in VASP, with steps from PET-MAD, 2 runs (6 to 12 atoms): 398 to 861 s each on 16 vCPUs (AMD EPYC).", "a search of the faces with the learned potential PET-MAD, 2 runs (24 atoms): 102 to 185 s each on 16 vCPUs (AMD EPYC).", "a film's r²SCAN+rVV10 relaxation in VASP, with steps from PET-MAD (24 atoms): 539 s on 16 vCPUs (AMD EPYC).", "relaxations with the learned potential PET-MAD (24 atoms): 25 s on 8 vCPUs (AMD EPYC).", "a film's single points in VASP, in r²SCAN+rVV10, r²SCAN, PBEsol and the LDA, with Bader's charges by critic2 (24 atoms): 617 s on 16 vCPUs (AMD EPYC).", "a film's one-shot HSE06 single point in VASP, after one in r²SCAN+rVV10 (24 atoms): 686 s on 16 vCPUs (AMD EPYC).", "a crystal's single points in VASP, in r²SCAN+rVV10, r²SCAN, PBEsol and the LDA, with Bader's charges by critic2 (6 atoms): 233 s on 8 vCPUs (AMD EPYC).", "a crystal's one-shot HSE06 single point in VASP, after one in r²SCAN+rVV10, 2 runs (6 atoms): 336 to 343 s each on 16 vCPUs (AMD EPYC).", "a crystal's single points in VASP, in r²SCAN+rVV10, r²SCAN, PBEsol and the LDA, with Bader's charges by critic2 (6 atoms): 265 s on 16 vCPUs (Intel Xeon)."]}